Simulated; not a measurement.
{"formula": "MnV4S8", "space_group": "P6_3/mmc", "property": "magnetic ordering temperature, exchange couplings and magnons", "method": {"name": "r²SCAN linear response, with a classical Monte Carlo", "program": "The DFT code and UppASD 6.0.2", "known_error": "On insulators it came within a fifth of the measured ordering temperature for 10 of 16 in our first test, but within a quarter for only 3 of 11 in a second, where it gave 0.5 to 5 times the measured one."}, "notes": ["These values belong to the calculated collinear order, which may well not be the real one, and another order would have others.", "The spins are turned slightly, with all the electrons free to relax, and the energy is mapped on E = −Σ J e·e over pairs of unit vectors, so a positive J favours parallel spins.", "The response is on a k-mesh of 45 points, with 532 empty bands and a smearing of 0.05 eV.", "The model leaves out anisotropy, which can hold a collinear order against a small gain.", "The Curie–Weiss temperature is much rougher than an ordering temperature, and can have the wrong sign where couplings compete.", "The spins' sizes are as the DFT code shares out the whole cell's spin among its atoms, which gives them much of what they induce around them.", "A coupling's neighbours are the number of such pairs that an atom of its first site has, on average.", "For Cr, Mn, Fe and Ni, r²SCAN's couplings are about 1.1 to 1.7 times too strong (judging by Alaei et al., arXiv:2504.15764). Classical spins order too low, which partly hides that in the temperature.", "An element's sites are numbered as they come in the structure.", "The remaining notes are on the crystal's structure and ground state.", "r²SCAN can choose the wrong magnetic order, or give one to a crystal that really has none."], "caution": "Some of these results are doubtful; see the notes after them.", "values": {"neel_temperature_K": null, "mean_field_temperature_K": null, "curie_weiss_temperature_K": -23, "model_keeps_the_order": false, "magnon_bandwidth_meV": null, "mean_spins_as_shares_of_the_whole_spin_μB": {"Mn": 4.54, "V1": 0.51, "V2": 0.69}, "chief_couplings": [{"pair": "V2–V2", "distance_Å": 3.09, "neighbours": 1, "spins": "parallel", "J_meV": 24.6}, {"pair": "V2–V2", "distance_Å": 3.34, "neighbours": 1, "spins": "parallel", "J_meV": 19.9}, {"pair": "V2–V2", "distance_Å": 5.58, "neighbours": 2, "spins": "opposed", "J_meV": -11.2}, {"pair": "Mn–V1", "distance_Å": 3.11, "neighbours": 2, "spins": "opposed", "J_meV": -17.7}, {"pair": "V1–V2", "distance_Å": 3.22, "neighbours": 2, "spins": "opposed", "J_meV": -20.9}, {"pair": "V1–V2", "distance_Å": 3.22, "neighbours": 2, "spins": "parallel", "J_meV": 13.2}, {"pair": "Mn–V2", "distance_Å": 4.47, "neighbours": 4, "spins": "opposed", "J_meV": -5.2}, {"pair": "Mn–V2", "distance_Å": 4.47, "neighbours": 4, "spins": "parallel", "J_meV": -1.5}, {"pair": "V1–V1", "distance_Å": 6.44, "neighbours": 2, "spins": "parallel", "J_meV": 24.7}, {"pair": "V1–V1", "distance_Å": 6.44, "neighbours": 4, "spins": "opposed", "J_meV": 6.7}]}, "structure": {"cell": {"a": 6.437, "c": 12.423}, "sites": [["Mn", "2a", 0, 0, 0], ["V", "2b", 0, 0, 0.25], ["V", "6h", 0.4935, 0.987, 0.25], ["S", "4f", "1/3", "2/3", 0.1295], ["S", "12k", 0.1682, 0.3364, 0.6327]], "relaxed_in": "r²SCAN", "starting_structure": "a guess, made by putting other elements into another crystal's structure, and relaxing or resizing it with learned potentials"}, "ground_state": {"method": "r²SCAN", "program": "dft", "energy_above_hull_meV_per_atom": 28, "magnetic_order": "antiferromagnetic"}, "notes_on_the_results": {"notes": ["In this calculation it is an insulator, with a gap of 0.23 eV. That is judged on a k-mesh, between whose points so narrow a gap may close. The moment on V2 (0.13 μB) counts as induced, and not as a spin.", "All of one atom's couplings add up to: Mn +52.6, V1 +96.1, V2 +104 meV. In such a sum each counts as positive where it favours this order. The model fades them out between 7 and 14 Å, and each sum is of the faded ones, though the chief couplings are given whole. Couplings that aren't listed change these sums markedly. Pairs that the crystal's symmetry relates have different couplings in this order, which no Heisenberg model on a rigid lattice would give. One cause may be that the order strains the cell, so that the pairs' lengths differ from those listed by up to 0.05 Å. The couplings are therefore averaged for all but the magnons, and then add up to: Mn +43.6, V1 −12.9, V2 +56.1 meV. In the model, parallel spins lie 17 meV per spin above this order, with the structure held.", "Cooled in UppASD, the model ends in a spiral or canted state, 16 meV per spin below this order. That gain is 46.9% of the cooled state's energy. In that state the V1–V2 pairs at 5.50 Å that are opposed in this order have a mean cosine of +0.48, and the V1–V1 pairs at 6.44 Å that are opposed in this order have a mean cosine of +0.94.", "In a classical Monte Carlo (UppASD) the cooled state orders at 174 K, against 346 K in mean field. Since that state isn't the collinear order that was calculated, neither of its temperatures is given as a value. Couplings from small turns may not hold so far from the calculated order, so they suggest only that turning some spins would lower it.", "With the same couplings, quantum spins that all had one S would have mean-field and Curie–Weiss temperatures (S + 1)/S times as large as these classical ones. But the model's moments differ in size, and if the real spins do too, no such factor holds.", "The remaining notes are on the crystal's structure and ground state.", "Another structure of this formula, one built by analogy in space group P-1, lies 28 meV per atom below the crystal.", "In its magnetic order, a distortion shifts atoms by up to 0.05 Å, which is averaged out in the structure that is given.", "Calculated moments can open a gap as narrow as this crystal's in one that is really a metal, as r²SCAN's do in TaSe₂, though a real gap may also be wider."]}, "run_times": {"this_property": ["r²SCAN single point (52 atoms, 24 k-points, spin-polarised, light settings): 22 s on 16 vCPUs (Intel Xeon).", "r²SCAN single point with exchange couplings (52 atoms, 45 k-points, spin-polarised): 97 min on 32 vCPUs (Intel Xeon).", "UppASD, classical Heisenberg Monte Carlo temperature scan with the model's ground state and spin waves (16 spins and 1,672 couplings per cell, supercells of some thousands of spins): 64 s on 16 vCPUs (AMD EPYC).", "Together these used 52 vCPU-hours."]}}